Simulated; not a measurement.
{"formula": "Cs4RhO4", "space_group": "I4/m", "property": "effective masses", "method": {"name": "r²SCAN+rVV10 without spin–orbit coupling or phonons, as the bare bands' conductivity masses, averaged over each edge's carriers at 300 K", "program": "The DFT code and BoltzTraP2 26.3.1"}, "notes": ["A carrier's mass is the harmonic mean over directions.", "The distance to the next band is the least at one k-point, among the states within 0.1 eV of the edge.", "The masses are averaged over magnetic domains.", "The moments are held in their order, which a real crystal may have lost at 300 K. Another order, even of nearly the same energy, can halve or double a heavy mass.", "Values are capped at 50 mₑ. A heavier mass is only rough, and the interpolation's noise can make it far too light.", "The remaining notes are on the crystal's structure and ground state.", "Without a U, the gap in r²SCAN+rVV10 of a compound with moments on an open d shell can be several times too narrow.", "r²SCAN+rVV10 can choose the wrong magnetic order, or give one to a crystal that really has none."], "caution": "Some of these results are doubtful; see the notes after them.", "values": {"electron_mass_mₑ": 14, "electron_masses_by_direction_mₑ": {"in the ab plane": 14, "along c": 14}, "electron_density_of_states_mass_mₑ": 12, "effective_density_of_conduction_states_at_300_K_per_cm3": 1e+21, "distance_to_the_next_conduction_band_of_its_spin_eV": 0.0, "hole_mass_mₑ": 20, "hole_masses_by_direction_mₑ": {"in the ab plane": 15, "along c": "over 50"}, "hole_density_of_states_mass_mₑ": 10, "effective_density_of_valence_states_at_300_K_per_cm3": 8.4e+20, "distance_to_the_next_valence_band_of_its_spin_eV": 0.4}, "structure": {"cell": {"a": 8.584, "c": 5.804}, "sites": [["Cs", "8h", 0.2038, 0.3988, 0], ["Rh", "2a", 0, 0, 0], ["O", "8h", 0.0679, 0.7874, 0]], "relaxed_in": "r²SCAN+rVV10", "starting_structure": "a calculated one from the Alexandria database"}, "ground_state": {"method": "r²SCAN+rVV10", "program": "dft", "energy_above_hull_meV_per_atom": 8, "magnetic_order": "antiferromagnetic"}, "notes_on_the_results": {"notes": ["Holes: 15.0 mₑ in the ab plane and 59 along c, with a harmonic mean of 19.9. Their density-of-states mass, with all bands and valleys, is 10.3 mₑ. At the edge's own wavevector, the next band of its spin lies 0.48 eV lower. Among the states within 0.1 eV of the edge, that vertical distance falls to about 0.40 eV.", "The gap of these bands, 1.14 eV, is well under HSE06's, 2.52, so their edges may be other states than the real ones, or have other shapes.", "The magnetic cell is twice as large as the crystal's primitive cell. That folds the bands, so the next band can be the same one, brought from another wavevector.", "The remaining notes are on the crystal's structure and ground state.", "The crystal lies 8 meV per atom above another structure of this formula, one built by analogy with a form of Cs₄IrO₄, in space group C2/m.", "The ground state leaves out spin–orbit coupling, which is strong on Rh, and can change or remove the moments, and with them the order and any gap."], "on_the_method": {"known_error": "We have no test on magnets or on bands as narrow as its electrons' and holes', whose masses depend strongly on the functional, and whose real carriers often hop as small polarons."}}, "run_times": {"this_property": ["r²SCAN+rVV10 single point with band energies, 4 runs (18 atoms, 128 k-points, spin-polarised): from 76 s (bands at 277 k-points) to 2.2 min (bands at 320 k-points) on 16 vCPUs (Intel Xeon), summing to 6.6 min.", "BoltzTraP2, band interpolation and Boltzmann transport (18 atoms, 12 bands, 311 irreducible k-points): 7 s on 4 vCPUs (Intel Xeon).", "Together these used 1.8 vCPU-hours."]}}